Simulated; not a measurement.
{"film": "amorphous In–Ga–Zn oxide (In:Ga:Zn = 1:2:1)", "defect": "an oxygen vacancy", "method": "Plane-wave PAW DFT in VASP 6.6.1, with the potentials In_d, Ga_d_GW, Zn, O and H, at 450 eV, in a periodic amorphous cell of about 72 metal atoms, made self-consistent at the one k-point (¼, ¼, ¼). Each run begins with a rough one in PBEsol, which in a charged cell gives a BRMIX warning, as it starts from neutral atoms. Every run is a single point at a structure that r²SCAN relaxed in our DFT code, in a cell that a learned potential had quenched. A defect's structure is a minimum from a search about one site. It needn't be the lowest there, nor its charge the stable one. The cell has one defect for about 100 O, and a uniform background cancels any charge. Its O are matched to the perfect film's by the least movement, which also names any vacant site, and a distance from the defect is from the nearest of that site and its H. r²SCAN and LAK are meta-GGAs, and HSE06 is a screened hybrid. A quadrupole coupling, as NMR sees it, is C_Q = eQV_zz/h, where V_zz is the largest principal value in size of the electric field gradient at the nucleus, with the atoms at rest and no spin. η is that tensor's asymmetry, from 0 to 1, and near 1 the sign of C_Q means little. Q is 2.85783 for ²H, −25.58 for ¹⁷O, 772 for ¹¹⁵In, 107 for ⁷¹Ga and 122 for ⁶⁷Zn, in mb (Pyykkö, Mol. Phys. 116, 1328, 2018), the last good to 8%. The cores are frozen, so their polarisation is left out. The atoms described are any H, any hydroxyl's O, the nearest metal to any H on metal and, where electrons are trapped, the nearby metal or pair of metals whose spheres gain most s electrons in r²SCAN. Beside an H, those must also match the metals that hold the electrons in our DFT code. If that leaves no O or no metal, the most changed one is added, which is that within 4 Å whose 1s level the defect moves most, up or down. In, Ga and Zn count as bonded to O within 2.65, 2.35 and 2.5 Å, and to H within 2.45, 2.2 and 2.25, and H to O within 1.3.", "film's_making": "The film is modelled by 8 cubic, periodic and stoichiometric cells of 171 atoms, with no surface and no hydrogen of their own. A learned potential cooled each from a melt, at 10 K/ps from 1,900 to 700 K, at no pressure. r²SCAN relaxed the cells to zero pressure, though a cube keeps a shear stress of about 1 GPa, and aged them: it put a vacancy (neutral, and +2) or a proton at each O, or a hydride beside each metal atom, relaxed, undid that and relaxed again, and kept any form that was over 0.04 eV lower with no O–O or metal–metal bond. A wider search can still find lower ones. A sputtered or ALD film isn't made so, and its structure may differ.", "known_errors": "Against PySCF's r²SCAN with all electrons in 11 small molecules, the gradients at In, Ga and Zn were on average 10 to 12% too small with the usual potentials, and 2 to 4% with semicore ones, which free the next s and p shells. With either they were about 4% too small at O, and 3% too large at H. In four cells of amorphous InGaZnO₄, semicore potentials raised In's by 10%, Ga's by 9% and Zn's by 4%. No value here is corrected for that. In five defects' cells with the usual potentials, a cutoff of 600 eV or four k-points moved an element's in r²SCAN by under 1% on average. No larger cell was tried, and no second code has repeated a film.", "lab_check": "Against seven measured couplings of Zn, Ga and O in crystalline oxides and hydroxides, r²SCAN's median miss was 20%, which misses our bar of 15%, LAK's 20% and HSE06's 18%. r²SCAN's were 20 to 26% too small at three Ga, 43% at the one Zn, and up to 17% too large at three O. With semicore potentials, which we tried afterwards, its median miss was 18%. We found none at In or H, or in a film.", "series": "Quadrupole couplings: oxygen vacancies in amorphous In–Ga–Zn oxide (In:Ga:Zn = 1:2:1)", "cell": {"name": "cell 8, site 113", "atoms_with_no_defect": "In18 Ga36 Zn18 O99", "side_Å": 12.93, "film's_density_g/cm³": 5.66}, "charge": "0", "metals_about_the_vacant_site_in_the_perfect_film": "Ga2Zn", "atoms_within_4_Å_of_the_defect_or_described_below,_by_their_numbers_in_this_cell,_xyz_in_Å": "the vacant site: 0.00 0.00 0.00; Zn 57: -1.03 -1.25 -0.20; Ga 30: -0.43 0.86 -1.38; Ga 45: 0.58 0.16 2.20; O 143: 2.07 0.68 1.16; O 157: -0.99 -0.92 2.10; O 147: 0.68 2.44 -1.22; Ga 44: 2.76 -0.64 0.06; O 108: 2.35 -1.08 -1.64; O 131: -2.06 1.89 -1.28; O 77: -3.00 -0.80 0.32; O 138: 2.20 -2.14 1.02; O 134: -0.02 0.58 -3.22; O 92: 0.09 1.90 2.70; O 122: -1.16 -3.18 -0.35; Ga 39: -2.89 -0.42 2.24; Zn 66: 1.70 -0.15 -3.26; O 101: 1.49 -0.87 3.42; In 2: -3.70 1.11 -0.34; Zn 70: -1.80 2.69 2.29; O 75: -3.24 1.44 1.84", "about_this_form": ["The perfect film here is a lower form of the cell, to which the search for this defect led."], "nuclei": [{"nucleus": "¹⁷O of atom 134", "is": "the most changed O within 4 Å", "neighbours_(and_how_many_O_each_metal_has)": "Zn at 1.87 Å (4 O), Ga at 1.90 Å (3 O), In at 2.04 Å (5 O)", "from_the_defect_Å": 3.27, "in_the_perfect_film": "Ga at 1.85 Å (4 O), Zn at 1.88 Å (4 O), In at 2.09 Å (5 O)", "moved_from_there_Å": 0.11, "in_the_perfect_film_in_r²SCAN": {"C_Q_MHz": 5.76, "η": 0.65}, "C_Q_MHz": {"r²SCAN": 6.11, "LAK": 5.7, "HSE06": 6.32}, "η": {"r²SCAN": 0.42, "LAK": 0.41, "HSE06": 0.45}}, {"nucleus": "⁷¹Ga of atom 30", "is": "a metal with a share of the trapped electrons", "neighbours": "O at 1.90, 1.92 and 1.93 Å; nearest metal Zn at 2.49 Å", "from_the_defect_Å": 1.69, "in_the_perfect_film": "O at 1.83, 1.84, 1.85 and 1.86 Å; nearest metal Zn at 3.04 Å", "moved_from_there_Å": 0.29, "s_electrons_gained_in_r²SCAN": 0.13, "in_the_perfect_film_in_r²SCAN": {"C_Q_MHz": -9.3, "η": 0.14}, "C_Q_MHz": {"r²SCAN": -23.2, "LAK": -24.4, "HSE06": -24.3}, "η": {"r²SCAN": 0.52, "LAK": 0.49, "HSE06": 0.51}}, {"nucleus": "⁶⁷Zn of atom 57", "is": "a metal with a share of the trapped electrons", "neighbours": "O at 1.94, 2.09 and 2.33 Å; nearest metal Ga at 2.49 Å", "from_the_defect_Å": 1.63, "in_the_perfect_film": "O at 1.87, 1.90, 2.04 and 2.16 Å; nearest metal Zn at 2.91 Å", "moved_from_there_Å": 0.43, "s_electrons_gained_in_r²SCAN": 0.04, "in_the_perfect_film_in_r²SCAN": {"C_Q_MHz": -32.2, "η": 0.89}, "C_Q_MHz": {"r²SCAN": -27.9, "LAK": -28.8, "HSE06": -29.7}, "η": {"r²SCAN": 0.94, "LAK": 0.94, "HSE06": 0.89}}], "other_atoms_within_4_Å": {"columns": "the atom (and its neighbours), its distance from the defect in Å, C_Q in MHz in the perfect film in r²SCAN, the same here in r²SCAN, LAK and HSE06, and η here in r²SCAN", "rows": ["Ga 45 (4 O, was 5 O) 2.28 8.6 21.9 22.0 22.5 0.19", "O 143 (InGa2) 2.46 4.71 5.16 4.87 5.31 0.41", "O 157 (Ga2Zn2) 2.50 3.34 -4.38 -4.22 -4.53 0.68", "O 147 (InGa2) 2.81 5.97 6.27 5.83 6.52 0.14", "Ga 44 (4 O) 2.83 -24.0 21.1 21.1 21.8 0.91", "O 108 (Ga2Zn) 3.06 5.80 5.69 5.37 5.82 0.47", "O 131 (InGaZn) 3.07 4.34 3.81 3.38 4.10 0.44", "O 77 (In2GaZn) 3.12 1.97 1.78 1.68 1.96 0.63", "O 138 (Ga3) 3.23 3.79 3.70 3.46 3.86 0.42", "O 92 (Ga2Zn2) 3.30 3.00 3.42 3.23 3.59 0.58", "O 122 (In2Zn2) 3.41 2.93 2.89 2.68 3.04 0.28", "Ga 39 (5 O) 3.68 -15.3 -11.5 -11.7 -11.9 0.73", "Zn 66 (4 O) 3.68 -25.2 -27.0 -27.1 -28.8 0.45", "O 101 (InGa2) 3.83 5.91 5.41 5.10 5.63 0.14", "In 2 (5 O) 3.88 159 154 152 161 0.38", "Zn 70 (4 O) 3.97 18.0 19.4 19.7 19.7 0.64", "O 75 (In2GaZn) 4.00 2.21 2.32 2.23 2.36 0.37"]}, "run_times": ["r²SCAN ground state, with core levels and field gradients, in VASP, 2 runs (170 to 171 atoms): 571 to 610 s each on 16 vCPUs (Intel Xeon).", "LAK ground state, with core levels and field gradients, in VASP (170 atoms): 790 s on 16 vCPUs (Intel Xeon).", "HSE06 ground state, with core levels and field gradients, in VASP (170 atoms): 3,836 s on 16 vCPUs (AMD EPYC)."]}